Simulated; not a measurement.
{"formula": "FePt2Cu", "space_group": "P4/mmm", "property": "orbital make-up of the electronic states", "method": {"name": "r²SCAN, with Löwdin's projections of the states", "program": "our DFT code", "known_error": "In our tests on 61 crystals, our DFT code and VASP agreed within 0.05 eV on a centre and 1 point on a share nine times in ten, but another choice of orbitals often changes a share by 10 to 60% of itself, and typically moves a centre by 0.1 eV, or by 0.3 for an early metal's d and 0.7 for a metal's p."}, "notes": ["Our DFT code projects the states on free atoms' orbitals, made orthogonal by Löwdin's method, and our own script averages over energy, so counts and shares are approximate.", "A shell's centre is the mean energy of the middle 80% of its filled states, over all its element's atoms, and its marks are the means around their 10% and 90% points. Its count includes its share of the bonds, so a formally empty shell has one too.", "Energies are from the Fermi level, and states are counted down to −12 eV. A shell may have gaps between its marks, so its centre is a mean and needn't be a level. Weight in a distant band can pull a mark far out, and the centre too.", "Densities of states are of both spins, and are converged to about 5%, except beside narrow peaks and in dips. Those at the Fermi level are averaged over about 0.1 eV, so beside a steep edge they take in its tail.", "The rest of the states lies in shells that aren't named, such as most elements' outer s, or in no orbital, as between the atoms. Most metals' empty p shells aren't projected on, so their neighbours' counts and shares take in part of that weight.", "These states are calculated without spin–orbit coupling, which would split Pt 5d.", "The remaining notes are on the crystal's structure and ground state.", "r²SCAN puts the magnetic metals Cr, Fe and Co too low in energy beside many of their compounds, so one that has been made can seem unstable, most of all where that element is among its competing phases.", "r²SCAN can give a metal moments that are too large, or that the real one lacks, and can choose the wrong order."], "caution": "The crystal's structure or ground state is in some doubt; see the notes after the results.", "values": {"filled_shells": {"Fe 3d": {"electrons_per_atom": 6.4, "centre_eV": -4.32, "lower_mark_eV": -6.2, "upper_mark_eV": -1.6}, "Pt 5d": {"electrons_per_atom": 9.1, "centre_eV": -3.8, "lower_mark_eV": -6.2, "upper_mark_eV": -1.4}, "Cu 3d": {"electrons_per_atom": 9.7, "centre_eV": -2.84, "lower_mark_eV": -4.8, "upper_mark_eV": -1.5}}, "states_at_the_fermi_level_per_eV_per_atom": 0.29, "mean_states_per_eV_per_atom_in_ranges_from_the_fermi_level": {"−1.5 to 0 eV": 0.69, "−0.3 to 0 eV": 0.28, "0 to 0.3 eV": 0.49, "0 to 1.5 eV": 0.83}, "shares_at_the_fermi_level_percent": {"Fe 3d": 38, "Pt 5d": 28, "Cu 3d": 8, "the rest": 25}, "states_at_the_fermi_level_per_eV_per_atom_of_its_element": {"Fe 3d": 0.45, "Pt 5d": 0.16, "Cu 3d": 0.099}}, "structure": {"cell": {"a": 3.933, "c": 3.539}, "sites": [["Fe", "1a", 0, 0, 0], ["Pt", "2e", 0, 0.5, 0.5], ["Cu", "1c", 0.5, 0.5, 0]], "relaxed_in": "r²SCAN", "starting_structure": "a calculated one from the Materials Project"}, "ground_state": {"method": "r²SCAN", "program": "our DFT code", "energy_above_hull_meV_per_atom": 21, "magnetic_order": "antiferromagnetic"}, "notes_on_the_results": {"notes": ["Within 1.5 eV of the Fermi level the density of states, per eV and atom and averaged over about 0.1 eV, is highest (1.74) at +0.55 eV. It stays above half of that from +0.28 to +0.78 eV. Within 1.5 eV of the Fermi level it is lowest (0.23) at the upper end of that range.", "The remaining notes are on the crystal's structure and ground state.", "The crystal lies 21 meV per atom above another structure of this formula, one from OQMD in space group I4/mmm."]}, "run_times": {"this_property": ["Our DFT code, r²SCAN single point with density of states (8 atoms, 490 k-points, 2,736-point k-mesh for the density of states, spin-polarised): 27 s on 16 vCPUs (AMD EPYC)."]}}